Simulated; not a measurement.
{"formula": "Ca2YbCu2O4Cl2", "space_group": "I4/mmm", "property": "Bader charges", "method": {"name": "r²SCAN+U (U = 3 eV on Cu), with Bader's analysis of the density", "program": "our DFT code", "known_error": "In our tests on over 100 crystals, our DFT code's and VASP's mean charges of an element differed by 0.01 e in the median, and by about 0.3 e at most, in perchlorates, where our DFT code's match a calculation with all the electrons."}, "notes": ["A Bader charge is not an oxidation state: in a salt it's usually smaller, and in an alloy it also counts how the atoms share the space.", "Our own script averages the atoms' charges, and gives any maximum of the density on a bond between two like atoms of a non-metal or metalloid to those atoms.", "Electrons between the atoms, as in an electride, count as an atom's unless the density has a maximum there.", "The values leave out spin–orbit coupling.", "The remaining notes are on the crystal's structure and ground state.", "r²SCAN binds trivalent Yb too weakly, by about 0.6 eV for each Yb atom beyond its usual error, and divalent YbCl₂ by 0.4, in our tests against measurement. It also puts Yb's filled 4f levels too high, which narrows the gap of a compound of divalent Yb or closes it.", "r²SCAN+U can choose the wrong magnetic order, or give one to a crystal that really has none."], "caution": "The crystal's structure or ground state is in some doubt; see the notes after the results.", "values": {"mean_charges_e": {"Ca": 1.6, "Yb": 1.95, "Cu": 0.9, "O": -1.32, "Cl": -0.82}, "mean_basin_volumes_Å3": {"Ca": 12.5, "Yb": 12.5, "Cu": 10.0, "O": 11.8, "Cl": 27.1}}, "structure": {"cell": {"a": 3.89, "c": 20.99}, "sites": [["Ca", "4e", 0, 0, 0.1475], ["Yb", "2a", 0, 0, 0], ["Cu", "4e", 0, 0, 0.431], ["O", "8g", 0, 0.5, 0.0715], ["Cl", "4e", 0, 0, 0.2982]], "relaxed_in": "r²SCAN+U (U = 3 eV on Cu)", "starting_structure": "a calculated one from the Open Quantum Materials Database"}, "ground_state": {"method": "r²SCAN+U", "program": "our DFT code", "energy_above_hull_meV_per_atom": 86, "magnetic_order": "antiferromagnetic"}, "notes_on_the_results": {"notes": ["The remaining notes are on the crystal's structure and ground state.", "The crystal comes out as a metal with its U, which suits insulators: a U favours moments, and an order of charges or orbitals that would open a gap can be missed."]}, "run_times": {"this_property": ["Our DFT code, r²SCAN+U single point with Bader charges (22 atoms, 320 k-points, spin-polarised): 9.9 min on 16 vCPUs (Intel Xeon)."]}}